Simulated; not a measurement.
{"formula": "SrGe3Se4", "space_group": "Pm", "property": "Bader charges", "method": {"name": "r²SCAN+rVV10, with Bader's analysis of the density", "program": "our DFT code", "known_error": "In our tests on over 100 crystals, our DFT code's and VASP's mean charges of an element differed by 0.01 e in the median, and by about 0.3 e at most, in perchlorates, where our DFT code's match a calculation with all the electrons."}, "notes": ["Sites are numbered by element in the order of the structure's list, and are given only where an element's atoms differ by 0.05 e or more.", "A Bader charge is not an oxidation state: in a salt it's usually smaller, and in an alloy it also counts how the atoms share the space.", "Our own script averages the atoms' charges, and gives any maximum of the density on a bond between two like atoms of a non-metal or metalloid to those atoms."], "caution": "The crystal's structure or ground state is in some doubt; see the notes after the results.", "structure": {"cell": {"a": 4.351, "b": 3.996, "c": 11.337, "beta": 89.88}, "sites": [["Sr", "1a", 0, 0, 0], ["Ge", "1a", 0.22, 0, 0.4945], ["Ge", "1b", 0.5485, 0.5, 0.2872], ["Ge", "1b", 0.8113, 0.5, 0.7707], ["Se", "1a", 0.4437, 0, 0.7726], ["Se", "1a", 0.9353, 0, 0.2883], ["Se", "1b", 0.4992, 0.5, 0.07], ["Se", "1b", 0.8715, 0.5, 0.5558]], "relaxed_in": "r²SCAN+rVV10", "starting_structure": "a calculated one from the Open Quantum Materials Database"}, "values": {"mean_charges_e": {"Sr": 1.48, "Ge": 0.64, "Se": -0.85}, "charges_of_unlike_sites_e": {"Ge1": 0.72, "Ge2": 0.67, "Ge3": 0.53, "Se1": -0.82, "Se2": -0.77, "Se3": -1.15, "Se4": -0.66}, "mean_basin_volumes_Å3": {"Sr": 18.4, "Ge": 20.1, "Se": 29.6}}, "ground_state": {"method": "r²SCAN+rVV10", "program": "our DFT code", "energy_above_hull_meV_per_atom": 76, "magnetic_order": "none"}, "notes_on_the_results": {"notes": ["The remaining notes are on the crystal's structure and ground state.", "At its size, the gap in r²SCAN+rVV10 is typically 20 to 40% too narrow, by our tests, and can be under half the real one."]}, "run_times": {"this_property": ["Our DFT code, r²SCAN+rVV10 single point with Bader charges (8 atoms, 196 k-points): 38 s on 4 vCPUs (AMD EPYC)."]}}